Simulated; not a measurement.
{"formula": "SrGaZr2N4", "space_group": "Cmcm", "property": "optical response and colour of a metal", "method": {"name": "r²SCAN", "program": "dft", "known_error": "In our tests on 21 metals, its reflectance near 633 nm missed the measured one by 4 percentage points in the median, but by 19 to 28 in copper, TiN and AuAl₂, and in an earlier test by 38 in VN."}, "notes": ["The spectrum is that of independent particles, without local fields or spin–orbit coupling. The free electrons' damping isn't calculated, but taken as 0.1 eV. The transitions between bands are smeared by 0.1 eV, and their lifetimes, which would smooth peaks and dips, are left out.", "A reflectance is a flat surface's at normal incidence, and the colour is that of its mirror reflection in daylight. They and ε are means over polarisations. The film is free-standing and has that mean ε, and the sunlight is AM1.5G. The sphere is far smaller than the wavelength, and a value for a range is a mean over photon energy. The dip is the lowest clear local minimum from 390 to 750 nm, and its place is only rough.", "The lowest plasmon is taken as the first energy at which ε₁ rises through zero with an ε₂ under 2, or under 5 if that zero is sharp. The strongest peak of energy loss can lie far higher."], "structure": {"cell": {"a": 3.297, "b": 11.336, "c": 11.366}, "sites": [["Sr", "4c", 0, 0.0981, 0.25], ["Ga", "4c", 0, 0.8285, 0.25], ["Zr", "8f", 0, 0.3709, 0.0397], ["N", "4a", 0, 0, 0], ["N", "4c", 0, 0.4203, 0.25], ["N", "8f", 0, 0.2659, 0.611]], "relaxed_in": "r²SCAN", "starting_structure": "a calculated one from the Alexandria database"}, "values": {"unscreened_plasma_energy_of_free_electrons_eV": 2.8, "least_unscreened_plasma_energy_over_polarisations_eV": 1.17, "polarisation_of_plasmon_and_onset": "along a", "lowest_plasmon_eV": 1.76, "interband_onset_eV": 0.76, "width_of_clear_window_above_plasmon_eV": 1.57, "reflectance_percent": {"450 nm": 23, "550 nm": 26, "633 nm": 21, "650 nm": 21}, "permittivity_at_633_nm": {"ε1": 8.6, "ε2": 2.2}, "dip_in_reflectance": {"wavelength_nm": 660, "reflectance_percent": 21}, "interband_ε2": {"0.5 eV": 4.6, "0.75 eV": 2.3, "1 eV": 1.5, "1.25 eV": 1.0, "1.5 eV": 0.84, "2 eV": 2.4, "3 eV": 2.0, "5 eV": 5.7}, "colour_CIELAB": {"L*": 57, "a*": -6, "b*": 3, "C*": 6}, "sunlight_absorbed_by_an_opaque_piece_percent": 68, "daylight_through_a_10_nm_film_percent": 58, "width_of_hyperbolic_range_eV": 0.98, "absorption_of_a_small_sphere_in_water_um2_per_um3": {"400 to 700 nm": 6.1, "700 to 1350 nm": 12}, "mean_interband_ε2_from_800_to_2500_nm": 1.8}, "ground_state": {"method": "r²SCAN", "program": "dft", "energy_above_hull_meV_per_atom": 75, "magnetic_order": "none"}, "notes_on_the_results": {"notes": ["The free electrons' plasma energy is 2.80 eV (4.5 along a, 1.4 along b and 1.2 along c). The plasmon is given for light polarised along a, where the crystal conducts best. With the transitions between bands, the lowest plasmon lies at 1.76 eV, where that polarisation's ε₁ rises through zero and ε₂, with the free electrons' part, is 0.90. By axis, the lowest plasmons are: 1.76 eV along a, none under 8 eV (a zero at 0.37 eV is too damped) along b and none under 8 eV (a zero at 0.32 eV is too damped) along c.", "Up to 8 eV, the mean ε₂ of the transitions between bands has local peaks of 6.2 at 2.3 eV, 8.5 at 4.3 eV and 8.3 at 7.0 eV. For light polarised along a, the ε₂ of the transitions between bands first reaches 1 at 0.76 eV. It stays under 1 from the plasmon up to 3.33 eV, which is a clear window of 1.57 eV.", "At 633 nm, by axis, ε is 1.4 + 0.73i along a, 16 + 4.8i along b and 8.5 + 1.2i along c. Depending on the polarisation, it reflects 3% along a, 37% along b and 24% along c, a contrast of 34 points.", "Between 0.5 and 5 eV, a small sphere of it in water absorbs with its most prominent peak at 1.45 eV, where its cross-section for each volume is 34 μm² per μm³ and ε is −3.3 + 1.5i for the polarisation that absorbs most. The sphere's plasmon needs ε₁ near −3.5 and a small ε₂.", "From 0.66 eV to 1.64 eV the crystal is hyperbolic: ε₁ is negative for one polarisation and positive for another, and in both larger in size than ε₂. The loss matters least at 0.93 eV, where ε is −16 + 4.1i along a, 6.4 + 2.7i along b and 4.9 + 1.3i along c. Its lower end is set by the positive ε₁, and just beyond it ε is 3.4 + 3.5i along c. Its upper end is set by the negative ε₁, and just beyond it ε is −0.99 + 1.1i along a."]}, "run_times": {"this_property": ["r²SCAN single point with independent-particle optics (16 atoms, 324 k-points, 165 bands, k·p interpolation between the k-points): 32 s on 16 vCPUs (AMD EPYC)."]}}